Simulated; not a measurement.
{"formula": "CrP4", "space_group": "C2/c", "property": "relaxed structure and ground state", "method": {"name": "rVV10", "program": "VASP 6.6.1", "in_general": "The crystal is relaxed with density functional theory in VASP, a plane-wave PAW code, using rVV10, a nonlocal van der Waals functional, with spin. DFT starts from a learned potential's guess (PET-MAD or PET-OMat) where that lies near the starting structure, and from the starting structure too where the guess goes far. A few collinear magnetic orders are tried wherever a moment survives, and the relaxation keeps the starting symmetry unless such an order lowers it. All this is at 0 K, for perfectly ordered crystals, without zero-point energy, spin–orbit coupling or a Hubbard U. VASP gives the energies, forces and stresses, and our own optimiser moves the atoms and the cell, with the stress corrected for the finite cutoff.", "caveats": ["This functional's exchange is a GGA's, which makes a magnetic insulator's gap far too narrow, or closes it. In our test rev-vdW-DF2 gave NiCl₂ 1.0 eV, where HSE06 gave 4.2."]}, "notes": ["This functional's exchange is a GGA's, which makes a magnetic insulator's gap far too narrow, or closes it. In our test rev-vdW-DF2 gave NiCl₂ 1.0 eV, where HSE06 gave 4.2."], "values": {"volume_Å3_per_atom": 15.6, "density_g_per_cm3": 3.74, "formation_energy_eV_per_atom": -0.243, "band_gap_eV": 0.0, "magnetic_order": "antiferromagnetic", "net_spin_moment_μB_per_formula_unit": 0.0, "largest_atomic_spin_moment_μB": 0.54}, "structure": {"cell": {"a": 5.253, "b": 10.87, "c": 5.845, "beta": 110.78}, "sites": [["Cr", "4e", 0, 0.0627, 0.25], ["P", "8f", 0.2265, 0.2785, 0.8101], ["P", "8f", 0.2277, 0.4129, 0.3225]], "relaxed_in": "rVV10", "starting_structure": "a calculated one from the Materials Project", "before_relaxation": {"space_group": "C2/c", "cell": {"a": 5.174, "b": 10.696, "c": 5.725, "beta": 110.62}, "sites": [["Cr", "4e", 0, 0.061, 0.25], ["P", "8f", 0.2263, 0.2801, 0.8097], ["P", "8f", 0.2274, 0.4114, 0.3226]]}}, "notes_on_the_results": {"notes": ["Relaxed CrP₄: space group C2/c, 10 atoms in the primitive cell, 15.60 Å³ per atom, 3.74 g/cm³", "Neighbours: Cr has 6 P (2 at 2.30, 2 at 2.35 and 2 at 2.41 Å) [CrP₆ octahedron, angles 85 to 95°]. P1 has 3 P (2 at 2.23 and 1 at 2.26 Å) and 1 Cr at 2.35 Å. P2 has 2 P at 2.24 and 2.26 Å and 2 Cr at 2.30 and 2.41 Å. The shortest Cr–Cr distance is 3.23 Å.", "Formation energy: −0.243 eV per atom, from antiferromagnetic bcc Cr (space group Im-3m) and black P (space group Cmce; measured enthalpies usually start from red P or else from white P, which lies higher).", "Magnetism: undecided, since the lowest states are too close to rank with confidence. The results here are for one of them, which is antiferromagnetic, with no net moment. Spins are opposed in all of the Cr–Cr pairs at 3.23 Å. The spins form alternating (001) layers, 2.7 Å apart. The moments within atomic spheres, whose radii are about 0.4 of each atom's shortest bond and so grow with it, are Cr ±0.54 μB. DFT often gives a metal weak moments that the real one lacks, so these may not be real.", "This is the lowest state found from 17 collinear starts. On the structure relaxed from parallel spins, rougher runs with fewer k-points give the states these energies in meV per Cr, by the share of Cr–Cr pairs that are opposed: this order (all at 3.20 Å and all at 5.17 Å), −2.3; all at 3.20 Å and none at 5.17 Å (0.4 μB on Cr), −1.4; all at 3.20 Å and half at 5.17 Å (0.4 μB on Cr), −1.1; no moments, 0. With each relaxed and with the full k-points, this state lies 3.1 meV per Cr below the state without moments.", "Band gap (rVV10): none, as the valence and conduction bands overlap, by at least 0.23 eV. The density of states at the Fermi level, averaged over about 0.1 eV, is 0.21 per eV per atom."]}, "run_times": {"this_calculation": ["VASP, rVV10 single point, 13 runs (10 atoms): from 38 s (160 k-points, light settings) to 26 min (160 k-points, spin-polarised, light settings) on 16 vCPUs, summing to 60 min.", "VASP, rVV10 single point, 12 runs (20 atoms, spin-polarised): from 2.9 min (80 k-points, light settings) to 7.3 min (168 k-points) on 32 vCPUs, summing to 53 min.", "The learned potential PET-OMat, finite-difference Hessian to precondition DFT's relaxation, 5 runs: from 8 s (10 atoms) to 12 s (20 atoms) on 4 vCPUs (AMD EPYC), summing to 52 s.", "VASP, rVV10 relaxation, 3 runs (10 atoms): from 3.0 min (120 k-points, 3 steps) to 9.5 min (120 k-points, spin-polarised, 4 steps) on 16 vCPUs, summing to 19 min.", "VASP, rVV10 relaxation, 2 runs (20 atoms, 60 k-points, spin-polarised, 8 steps): 26 to 28 min each on 32 vCPUs (AMD EPYC).", "VASP, rVV10 single point with band energies (10 atoms, 320 k-points, bands at 1,085 k-points, spin-polarised): 18 min on 16 vCPUs (AMD EPYC).", "Together these used 82 vCPU-hours."]}}